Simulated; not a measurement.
{"formula": "ZrCoZnIn", "space_group": "F-43m", "property": "orbital make-up of the electronic states", "method": {"name": "r²SCAN, with Löwdin's projections of the states", "program": "our DFT code", "known_error": "In our tests on 61 crystals, our DFT code and VASP agreed within 0.05 eV on a centre and 1 point on a share nine times in ten, but another choice of orbitals often changes a share by 10 to 60% of itself, and typically moves a centre by 0.1 eV, or by 0.3 for an early metal's d and 0.7 for a metal's p."}, "notes": ["Our DFT code projects the states on free atoms' orbitals, made orthogonal by Löwdin's method, and our own script averages over energy, so counts and shares are approximate.", "A shell's centre is the mean energy of the middle 80% of its filled states, over all its element's atoms, and its marks are the means around their 10% and 90% points. Its count includes its share of the bonds, so a formally empty shell has one too.", "In our tests against measurement (in arXiv:1505.05245 and arXiv:2007.11150), r²SCAN put the d states of Zn and Cd 1.6 to 3.2 eV too high.", "Energies are from the Fermi level, and states are counted down to −12 eV, or −17 for Zr 4d, Zn 3d, In 5s and In 5p. A shell may have gaps between its marks, so its centre is a mean and needn't be a level. Weight in a distant band can pull a mark far out, and the centre too.", "Densities of states are of both spins, and are converged to about 5%, except beside narrow peaks and in dips. Those at the Fermi level are averaged over about 0.1 eV, so beside a steep edge they take in its tail.", "The rest of the states lies in shells that aren't named, such as most elements' outer s, or in no orbital, as between the atoms. Most metals' empty p shells aren't projected on, so their neighbours' counts and shares take in part of that weight.", "These states are calculated without spin–orbit coupling, which would split In 5p.", "The remaining notes are on the crystal's structure and ground state.", "r²SCAN puts the magnetic metals Cr, Fe and Co too low in energy beside many of their compounds, so one that has been made can seem unstable, most of all where that element is among its competing phases.", "r²SCAN can give a metal moments that are too large, or that the real one lacks, and can choose the wrong order."], "caution": "The crystal's structure or ground state is in some doubt; see the notes after the results.", "values": {"filled_shells": {"Zr 4d": {"electrons_per_atom": 3.5, "centre_eV": -2.51, "lower_mark_eV": -6.1, "upper_mark_eV": -0.7}, "Co 3d": {"electrons_per_atom": 7.9, "centre_eV": -2.23, "lower_mark_eV": -3.5, "upper_mark_eV": -1.1}, "Zn 3d": {"electrons_per_atom": 9.9, "centre_eV": -8.18, "lower_mark_eV": -8.4, "upper_mark_eV": -8.0}, "In 5s": {"electrons_per_atom": 1.2, "centre_eV": -7.21, "lower_mark_eV": -9.1, "upper_mark_eV": -3.9}, "In 5p": {"electrons_per_atom": 2.9, "centre_eV": -3.62, "lower_mark_eV": -6.9, "upper_mark_eV": -1.4}}, "states_at_the_fermi_level_per_eV_per_atom": 0.26, "mean_states_per_eV_per_atom_in_ranges_from_the_fermi_level": {"−1.5 to 0 eV": 0.53, "−0.3 to 0 eV": 0.28, "0 to 0.3 eV": 0.4, "0 to 1.5 eV": 0.59}, "shares_at_the_fermi_level_percent": {"Co 3d": 54, "Zr 4d": 24, "In 5p": 9, "Zn 3d": 1, "the rest": 12}, "states_at_the_fermi_level_per_eV_per_atom_of_its_element": {"Zr 4d": 0.24, "Co 3d": 0.55, "Zn 3d": 0.007, "In 5s": 0.005, "In 5p": 0.087}}, "structure": {"cell": {"a": 6.415}, "sites": [["Zr", "4a", 0, 0, 0], ["Co", "4c", 0.25, 0.25, 0.25], ["Zn", "4d", 0.75, 0.75, 0.75], ["In", "4b", 0.5, 0.5, 0.5]], "relaxed_in": "r²SCAN", "starting_structure": "a calculated one from the Open Quantum Materials Database"}, "ground_state": {"method": "r²SCAN", "program": "our DFT code", "energy_above_hull_meV_per_atom": 121, "magnetic_order": "antiferromagnetic"}, "notes_on_the_results": {"notes": ["Within 1.5 eV of the Fermi level the density of states, per eV and atom and averaged over about 0.1 eV, is highest (1.93) at the upper end of that range. Within 1.5 eV of the Fermi level it is lowest (0.24) at −0.05 eV.", "The remaining notes are on the crystal's structure and ground state.", "In its magnetic order, a distortion strains the crystal by up to 0.3%, which is averaged out in the structure that is given."]}, "run_times": {"this_property": ["Our DFT code, r²SCAN single point with density of states (8 atoms, 9×9×9 k-mesh, 17×17×17 k-mesh for the density of states, spin-polarised): 90 s on 16 vCPUs (Intel Xeon)."]}}